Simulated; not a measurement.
{"material": "amorphous SiO₂/largely crystalline HfO₂ with an oxide layer of 50% Sm and 50% Ti", "family": "dipole layers between amorphous silica and largely crystalline hafnia", "design": {"dopant": "Ti", "codopant": "Sm", "share": 50}, "added_cations_1e14_per_cm2": {"Sm": 3.63, "Ti": 3.63}, "method": "Learned potentials made this structure. NEP89 quenched the two films, and PET-MAD relaxed them, and then, with every mass set to 25 u, melted the middle of the stack at 5000 K, held it at 3200 K for 4.5 ps, cooled it to 1400 K in 9 ps and then to 100 K, and relaxed it. r²SCAN in our DFT code at 500 eV (PAW, Γ point, dipole correction) then relaxed it for up to 12 steps, towards 0.12 eV/Å. Atoms tagged 0 stayed where the potentials put them, and those tagged 2 moved as one body. The undoped stacks' and crystalline oxides' values were calculated beforehand in our DFT code, with the same PAW files. A threshold shift is the vacuum step of a blank, which is the same stack with a layer of HfO₂, less this stack's. The learned potential is poor for open 4f shells, so it melted Y in place of Sm, and only the DFT relaxation tells the two apart. There Sm is trivalent, with its 4f electrons held in the core, so their levels are left out of the gap.", "check_against_measurements": "This method missed its check: for six elements, differences between mean shifts were 0.32 V off, where 0.25 was allowed and predicting no change gives 0.44. That supports a large change's direction, and not its size. The other quantities are unchecked. No measured shift was compared for Sm. Measured with Ti alone, in other stacks: about +0.25 V for 1 nm of its oxide (Maeng et al., Applied Physics Letters 96, 082905, 2010).", "limits": "There is no silicon channel, gate metal or fixed charge, and the layer was put at the interface by hand. The potentials have no explicit long-range electrostatics. PET-MAD's energies favour large dipoles more than r²SCAN's do, so it probably exaggerates differences between layers. The slab's free faces can set its gap. The melt's height is fixed by an assumed volume for each oxide, which the added thickness mostly repeats.", "note": "This is one small glass. Its step scatters from glass to glass by 0.6 to 1.2 V, depending on the layer, so only the mean of many is a prediction. A state's shares are as our DFT code divides it among the atoms, and another division would give other shares.", "caution": "Some of these results are doubtful; see the notes after them.", "zero_of_the_shifts": "The blank only adds HfO₂ to HfO₂, which should shift nothing, yet its vacuum step lies 0.26 ± 0.05 V from that of the stack with no layer, for an unknown cause. So the zero of these shifts is unsure by about that much, and those from the blank were mostly more negative than the measured ones. This layer's mean shift is negative from the blank and positive from the stack with no layer, so the calculation doesn't show which way it moves a threshold.", "threshold_shift_of_all_cells_V": {"mean": -0.202, "standard_error": 0.065, "cells": 126, "mean_from_the_stack_with_no_layer": 0.062}, "r2SCAN": {"vacuum_step_hafnia_less_silica_eV": -2.633, "slab_gap_eV": 2.933, "highest_filled_state_shares": {"O": 0.96, "Si": 0.03, "Hf": 0.0, "Ti": 0.0, "Sm": 0.0}, "lowest_empty_state_shares": {"O": 0.22, "Si": 0.0, "Hf": 0.06, "Ti": 0.71, "Sm": 0.0}, "threshold_shift_V": 1.008, "largest_force_left_eV_per_angstrom": 0.065, "dopants": {"Sm": {"effective_coordination_number": 5.29, "oxygen_bond_angstrom": 2.305, "share_of_its_oxygens_on_Si": 0.59, "share_of_its_oxygens_on_Hf": 0.55}, "Ti": {"effective_coordination_number": 4.46, "oxygen_bond_angstrom": 1.888, "share_of_its_oxygens_on_Si": 0.39, "share_of_its_oxygens_on_Hf": 0.61}}, "Si_O_Si_bridges": 37, "oxygens_on_one_Si": 22, "O_O_bonds": 0}, "structure_from_the_learned_potentials": {"cell_angstrom": [10.5, 10.5, 29.0], "elements": "O Si O O O O O O O O O O O Si Si Si O O Si Si O O O O Si Si O Si Si O Si O Si O O O O Si O Si Si O O O Si O O O O O Si O O O O O O O Si O Si O Si O O Si Si Si Si O O O O Hf O O O Hf O O O Hf O O Hf O O Hf Hf O O Hf O O O O Hf O O O O Hf Hf O Hf O Hf Hf O Hf O O O Hf O O Hf O O Hf O O O Hf Hf O Hf O O O O Hf Hf O O Hf O O O O O Hf O O Ti O Ti Sm O O O O Sm Ti O O O Sm O Sm O Ti O O O O", "tags": "1001100011101111001100100000111001101100011111010110100111100001110011001211212221112211222111111221212222212112122211212211211122122112211122211111111111111111111111", "positions_angstrom": [[9.432, 8.944, 12.486], [8.002, 7.991, 6.1], [7.133, 3.147, 7.471], [7.846, 6.577, 9.576], [2.64, 5.36, 11.079], [8.863, 3.274, 5.563], [6.727, 7.056, 5.713], [1.797, 2.548, 8.55], [0.161, 6.934, 11.264], [5.858, 8.451, 13.07], [3.287, 7.758, 9.868], [3.029, 1.208, 6.636], [1.157, 9.496, 11.184], [6.878, 1.856, 11.464], [1.881, 2.164, 16.554], [4.523, 9.093, 12.504], [7.755, 9.486, 5.438], [6.931, 1.698, 5.214], [5.005, 3.324, 14.645], [3.956, 1.492, 12.502], [6.109, 5.636, 7.846], [7.339, 0.576, 7.574], [0.066, 3.808, 10.208], [2.779, 5.827, 8.452], [5.842, 5.8, 6.259], [6.678, 1.872, 8.341], [9.803, 2.257, 8.019], [6.895, 0.259, 6.016], [4.431, 8.828, 9.509], [2.358, 6.063, 14.515], [2.452, 7.645, 14.114], [10.271, 7.116, 8.231], [10.006, 3.238, 6.7], [2.51, 1.358, 11.744], [7.174, 7.222, 16.171], [5.298, 10.439, 6.018], [5.071, 5.821, 10.142], [5.911, 6.52, 16.846], [10.113, 4.796, 7.146], [2.876, 5.554, 6.852], [8.895, 7.682, 8.89], [7.13, 2.042, 9.875], [5.858, 1.992, 15.112], [7.546, 0.459, 12.0], [10.358, 8.481, 11.199], [0.269, 0.674, 12.961], [8.03, 8.326, 7.685], [4.128, 3.874, 15.89], [1.516, 6.285, 6.267], [5.257, 1.768, 11.604], [1.079, 0.584, 11.511], [4.183, 9.732, 8.184], [7.611, 2.958, 12.401], [0.881, 2.665, 6.051], [4.234, 6.1, 6.128], [9.376, 8.799, 9.938], [3.357, 7.971, 12.802], [4.606, 9.599, 10.946], [3.421, 6.124, 9.93], [3.01, 3.944, 6.658], [10.464, 6.344, 6.807], [6.355, 4.455, 5.444], [4.367, 0.51, 7.222], [0.547, 1.278, 16.166], [0.266, 1.244, 10.3], [6.245, 6.498, 9.208], [2.219, 2.569, 6.97], [7.271, 3.165, 5.858], [0.33, 2.529, 9.294], [5.798, 8.053, 9.128], [9.401, 7.14, 5.801], [5.075, 1.674, 8.124], [0.38, 4.548, 20.155], [9.153, 10.086, 23.358], [9.734, 4.118, 14.107], [4.67, 10.188, 18.335], [5.652, 8.622, 21.964], [7.583, 8.504, 18.347], [2.152, 0.845, 21.778], [2.153, 3.37, 21.966], [7.403, 0.879, 23.734], [9.089, 0.282, 16.302], [0.539, 7.15, 19.956], [8.503, 9.5, 14.656], [7.402, 7.504, 22.254], [3.901, 6.13, 23.726], [3.886, 5.002, 19.513], [5.315, 0.755, 16.55], [2.153, 10.087, 23.359], [3.904, 8.938, 23.786], [9.151, 0.839, 21.775], [5.652, 5.899, 19.681], [7.409, 2.087, 20.065], [10.223, 6.62, 15.796], [1.514, 3.664, 15.942], [9.044, 7.156, 18.235], [5.716, 0.915, 19.674], [3.903, 0.88, 23.729], [2.153, 8.62, 21.967], [0.028, 9.302, 15.968], [5.653, 6.096, 21.773], [1.914, 5.58, 19.662], [3.902, 2.255, 22.259], [9.152, 3.365, 21.97], [5.653, 4.839, 23.355], [7.4, 3.689, 23.784], [3.901, 7.506, 22.256], [10.128, 4.686, 16.179], [7.402, 8.938, 23.781], [2.928, 5.404, 16.279], [5.851, 2.056, 17.93], [0.404, 3.686, 23.784], [7.375, 4.705, 19.761], [5.654, 10.088, 23.358], [9.154, 8.617, 21.966], [0.4, 6.128, 23.734], [8.975, 0.777, 19.584], [3.995, 7.588, 20.153], [9.156, 6.089, 21.773], [2.158, 0.942, 19.58], [2.147, 6.094, 21.776], [3.903, 3.689, 23.784], [5.585, 7.525, 18.147], [7.523, 3.499, 18.032], [0.402, 7.5, 22.26], [9.309, 4.46, 18.059], [9.255, 5.733, 19.695], [7.239, 10.016, 19.692], [0.403, 8.936, 23.786], [7.402, 6.13, 23.726], [2.112, 9.562, 18.841], [2.152, 4.838, 23.357], [7.401, 2.252, 22.26], [0.316, 1.493, 20.073], [3.923, 1.747, 20.176], [0.403, 2.252, 22.258], [5.652, 3.372, 21.964], [7.009, 10.156, 16.814], [2.889, 7.223, 17.678], [8.695, 1.74, 17.814], [5.655, 0.846, 21.777], [9.153, 4.837, 23.358], [0.4, 0.877, 23.73], [3.118, 1.181, 15.983], [8.14, 3.28, 14.194], [2.137, 2.269, 18.133], [3.684, 8.5, 18.638], [1.654, 10.325, 14.787], [6.132, 5.129, 17.668], [0.935, 8.141, 13.762], [8.661, 1.487, 14.598], [3.908, 2.739, 13.546], [0.695, 5.023, 11.78], [9.658, 7.898, 14.433], [8.119, 3.833, 16.039], [9.359, 9.748, 18.247], [6.149, 4.382, 14.139], [0.538, 7.944, 17.673], [4.05, 0.022, 13.284], [6.485, 6.682, 14.034], [4.743, 6.434, 15.765], [8.855, 0.068, 13.161], [1.265, 5.486, 17.627], [7.325, 7.318, 20.093], [8.587, 6.726, 13.697], [2.886, 8.65, 15.306]]}, "structure_after_r2SCAN": {"cell_angstrom": [10.5, 10.5, 29.0], "elements": "O Si O O O O O O O O O O O Si Si Si O O Si Si O O O O Si Si O Si Si O Si O Si O O O O Si O Si Si O O O Si O O O O O Si O O O O O O O Si O Si O Si O O Si Si Si Si O O O O Hf O O O Hf O O O Hf O O Hf O O Hf Hf O O Hf O O O O Hf O O O O Hf Hf O Hf O Hf Hf O Hf O O O Hf O O Hf O O Hf O O O Hf Hf O Hf O O O O Hf Hf O O Hf O O O O O Hf O O Ti O Ti Sm O O O O Sm Ti O O O Sm O Sm O Ti O O O O", "tags": "1001100011101111001100100000111001101100011111010110100111100001110011001211212221112211222111111221212222212112122211212211211122122112211122211111111111111111111111", "positions_angstrom": [[9.46, 9.036, 12.437], [8.002, 7.991, 6.1], [7.133, 3.147, 7.471], [7.846, 6.593, 9.6], [2.685, 5.375, 11.104], [8.863, 3.274, 5.563], [6.727, 7.056, 5.713], [1.797, 2.548, 8.55], [0.203, 6.993, 11.269], [5.894, 8.715, 13.05], [3.299, 7.757, 9.879], [3.029, 1.208, 6.636], [1.191, 9.557, 11.19], [6.845, 1.895, 11.421], [1.843, 2.265, 16.496], [4.516, 9.225, 12.472], [7.755, 9.486, 5.438], [6.931, 1.698, 5.214], [4.976, 3.385, 14.554], [3.902, 1.604, 12.424], [6.109, 5.636, 7.846], [7.339, 0.576, 7.574], [0.062, 3.794, 10.212], [2.779, 5.827, 8.452], [5.842, 5.8, 6.259], [6.678, 1.872, 8.341], [9.803, 2.257, 8.019], [6.895, 0.259, 6.016], [4.428, 8.836, 9.499], [2.342, 6.126, 14.474], [2.458, 7.711, 14.097], [10.271, 7.116, 8.231], [10.006, 3.238, 6.7], [2.451, 1.465, 11.684], [7.147, 7.322, 16.074], [5.298, 10.439, 6.018], [5.087, 5.832, 10.147], [5.882, 6.619, 16.732], [10.113, 4.796, 7.146], [2.876, 5.554, 6.852], [8.895, 7.682, 8.89], [7.141, 2.079, 9.856], [5.809, 2.032, 14.988], [7.466, 0.478, 11.936], [10.394, 8.531, 11.166], [0.19, 0.815, 12.853], [8.03, 8.326, 7.685], [4.137, 3.948, 15.818], [1.516, 6.285, 6.267], [5.222, 1.853, 11.557], [1.04, 0.653, 11.439], [4.183, 9.732, 8.184], [7.606, 2.991, 12.342], [0.881, 2.665, 6.051], [4.234, 6.1, 6.128], [9.4, 8.82, 9.914], [3.439, 8.03, 12.836], [4.562, 9.668, 10.906], [3.435, 6.123, 9.924], [3.01, 3.944, 6.658], [10.464, 6.344, 6.807], [6.355, 4.455, 5.444], [4.367, 0.51, 7.222], [0.512, 1.387, 16.109], [0.22, 1.218, 10.207], [6.25, 6.508, 9.2], [2.219, 2.569, 6.97], [7.271, 3.165, 5.858], [0.325, 2.542, 9.269], [5.802, 8.065, 9.146], [9.401, 7.14, 5.801], [5.075, 1.674, 8.124], [0.302, 4.599, 20.056], [9.091, 10.145, 23.252], [9.722, 4.182, 14.048], [4.64, 10.269, 18.225], [5.591, 8.682, 21.859], [7.541, 8.585, 18.239], [2.091, 0.905, 21.672], [2.092, 3.43, 21.86], [7.342, 0.939, 23.628], [9.034, 0.363, 16.192], [0.479, 7.2, 19.884], [8.43, 9.574, 14.549], [7.34, 7.563, 22.148], [3.839, 6.19, 23.62], [3.832, 5.086, 19.414], [5.282, 0.816, 16.442], [2.092, 10.147, 23.253], [3.842, 8.997, 23.68], [9.089, 0.899, 21.669], [5.598, 5.981, 19.565], [7.353, 2.161, 19.971], [10.187, 6.699, 15.684], [1.5, 3.756, 15.861], [8.987, 7.229, 18.147], [5.669, 1.004, 19.558], [3.841, 0.939, 23.623], [2.091, 8.68, 21.861], [-0.037, 9.418, 15.82], [5.592, 6.156, 21.667], [1.836, 5.624, 19.571], [3.841, 2.314, 22.153], [9.091, 3.425, 21.864], [5.591, 4.899, 23.249], [7.338, 3.749, 23.678], [3.84, 7.566, 22.15], [10.094, 4.782, 16.091], [7.34, 8.997, 23.675], [2.928, 5.463, 16.224], [5.822, 2.129, 17.809], [0.342, 3.746, 23.678], [7.31, 4.774, 19.658], [5.592, 10.148, 23.252], [9.093, 8.676, 21.86], [0.338, 6.187, 23.628], [8.918, 0.858, 19.466], [3.965, 7.692, 20.054], [9.094, 6.149, 21.668], [2.107, 1.016, 19.483], [2.085, 6.154, 21.67], [3.842, 3.749, 23.678], [5.543, 7.622, 18.03], [7.472, 3.584, 17.917], [0.341, 7.56, 22.154], [9.257, 4.546, 17.959], [9.183, 5.802, 19.591], [7.184, 10.107, 19.573], [0.342, 8.996, 23.68], [7.34, 6.19, 23.62], [2.094, 9.65, 18.731], [2.091, 4.898, 23.252], [7.34, 2.312, 22.154], [0.264, 1.553, 19.974], [3.868, 1.813, 20.076], [0.342, 2.311, 22.152], [5.591, 3.431, 21.858], [6.98, 10.226, 16.709], [2.9, 7.252, 17.612], [8.639, 1.822, 17.712], [5.594, 0.905, 21.671], [9.091, 4.897, 23.252], [0.339, 0.937, 23.624], [3.101, 1.304, 15.946], [8.112, 3.358, 14.116], [2.076, 2.385, 18.077], [3.662, 8.576, 18.528], [1.66, 10.465, 14.627], [6.091, 5.233, 17.56], [0.959, 8.204, 13.698], [8.625, 1.566, 14.527], [3.842, 2.848, 13.469], [0.691, 5.011, 11.856], [9.643, 8.01, 14.311], [8.066, 3.919, 15.944], [9.323, 9.826, 18.153], [6.13, 4.411, 14.034], [0.534, 8.04, 17.545], [3.967, 0.137, 13.227], [6.434, 6.774, 13.847], [4.708, 6.519, 15.661], [8.802, 0.156, 13.079], [1.218, 5.564, 17.546], [7.257, 7.395, 19.992], [8.594, 6.809, 13.594], [2.842, 8.713, 15.313]]}, "notes_on_the_results": {"known_limit": "Where our DFT code holds a lanthanide's 4f shell in the core, it uses pslibrary's PAW files with an added f projector. That projector was set by agreement with VASP, so a repeat in VASP isn't wholly independent. "}, "run_times": ["melt and quench of 2 cells with the learned potential PET-MAD, 64 runs (166 atoms): 2,433 to 7,972 s each on 4 vCPUs (AMD EPYC, Intel Xeon).", "r²SCAN relaxation in our DFT code, 128 runs (166 atoms): 126 to 1,040 s each on 16 vCPUs (AMD EPYC, Intel Xeon).", "HSE06 single point in our DFT code, 4 runs (166 atoms): 474 to 921 s each on 16 vCPUs (AMD EPYC)."]}